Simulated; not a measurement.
{"formula": "Mg2ScUN4", "space_group": "P2/m", "property": "band gap", "method": {"name": "HSE06, without phonons or spin–orbit coupling", "program": "dft", "known_error": "We have no test on such magnets, and in our tests on four magnetic dioxides of actinides HSE06 missed the measured gap by 0.3 eV on average."}, "notes": ["Whether the gap is direct is judged in the zone of the magnetic cell, which is twice as large as the crystal's primitive cell and folds its bands.", "Spin–orbit coupling, which is left out, splits a partly filled f shell, and may change this gap markedly.", "The remaining notes are on the crystal's structure and ground state.", "A partly filled 5f shell has several states in r²SCAN, and a calculation can end in one that is up to 0.1 eV per atom above the lowest, with another gap and another ranking of the magnetic orders. In our tests against measurement, r²SCAN bound U₂N₃ too strongly, by 0.12 to 0.15 eV per atom, though it had UN's formation energy right.", "The ground state's moments on uranium are the spins alone, without the orbital moments that spin–orbit coupling brings. The real moments on uranium, and their order, may be quite different, or they may vanish.", "r²SCAN puts the filled 5f levels of uranium too high and the empty ones too low, so the real gap may be much wider than r²SCAN's.", "r²SCAN can choose the wrong magnetic order, or give one to a crystal that really has none."], "values": {"band_gap_eV": 2.65, "gap_type": "indirect, but nearly direct", "least_direct_gap_eV": 2.68, "band_gap_with_spin_orbit_eV": null}, "structure": {"cell": {"a": 5.447, "b": 3.325, "c": 5.613, "beta": 108.64}, "sites": [["Mg", "1a", 0, 0, 0], ["Mg", "1f", 0, 0.5, 0.5], ["Sc", "1e", 0.5, 0.5, 0], ["U", "1g", 0.5, 0, 0.5], ["N", "2m", 0.2663, 0, 0.7495], ["N", "2n", 0.2562, 0.5, 0.2511]], "relaxed_in": "r²SCAN", "starting_structure": "a calculated one from the Alexandria database"}, "ground_state": {"method": "r²SCAN", "program": "dft", "energy_above_hull_meV_per_atom": 31, "band_gap_eV": 1.1, "band_gap_with_spin_orbit_eV": 0.9, "magnetic_order": "antiferromagnetic"}, "notes_on_the_results": {"notes": ["HSE06 with spin–orbit coupling isn't set up here for magnets. The change that the coupling makes in r²SCAN would leave a gap of 2.45 eV, but what it does to this partly filled shell there needn't hold in HSE06."]}, "run_times": {"this_property": ["HSE06 single point with band energies, 2 runs (16 atoms, 40 k-points, bands at 8 k-points, spin-polarised): 4.2 to 5.4 min each on 16 vCPUs (Intel Xeon).", "PBEsol+U single point, 2 runs (16 atoms, 20 k-points, spin-polarised): 20 to 26 s each on 4 vCPUs (Intel Xeon).", "PBEsol+U search for the lowest filling of the orbitals (16 atoms, 20 k-points, spin-polarised, light settings): 43 s on 4 vCPUs (Intel Xeon).", "Together these used 2.7 vCPU-hours."]}}